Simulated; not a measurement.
{"formula": "SrV0.75Ru0.25O3", "space_group": "Pm-3m", "property": "random alloy", "of": {"alloy": "SrV1-xRuxO3", "x": 0.25}, "method": {"name": "r²SCAN+U (U = 1 eV on V) on a special quasirandom cell of 80 atoms, at 0 K and without the entropy of mixing", "program": "The DFT code, and icet 4.0 for the arrangement", "known_error": "We have no test on such alloys, and in our tests on eight alloys of two metals, the mixing energy missed the measured or fitted one by 17 meV per atom on average, and by 48 in Cu–Au."}, "notes": ["In our tests two codes' mixing energies differed by up to 1.3 meV per atom, which here would be 0.03 eV in the interaction parameter.", "r²SCAN+U can choose the wrong magnetic order for an end member, or give one to a crystal that really has none.", "Spin–orbit coupling is left out, though it is strong on Ru, and can change or remove the moments, and with them the order and any gap.", "The cell holds only 4 Ru atoms, so it is a rough stand-in for a random alloy.", "The distances are means over each shared site's 6 nearest atoms.", "The formation energy is relative to fcc Sr (ferromagnetic in r²SCAN, unlike the real metal; the moments lower that metal by about 8 meV per Sr atom), V's fitted energy, hcp Ru and O₂'s fitted energy."], "caution": "Some of these results are doubtful; see the notes after them.", "values": {"mixing_energy_meV_per_atom": -13.5, "interaction_parameter_eV_per_shared_site": -0.361, "formation_energy_eV_per_atom": -2.746, "net_spin_moment_μB_per_atom": 0.17, "mean_sizes_of_spin_moments_in_atomic_spheres_μB": {"V": 0.71, "Ru": 0.86}, "density_g_per_cm3": 5.69, "volume_Å3_per_atom": 11.62, "volume_above_vegards_law_percent": 0.5, "mean_nearest_neighbour_distances_Å": {"V–O": 1.93, "Ru–O": 1.98}}, "structure": {"cell": {"a": 3.874}, "sites": [["Sr", "1a", 0, 0, 0], [{"V": 0.75, "Ru": 0.25}, "1b", 0.5, 0.5, 0.5], ["O", "3c", 0, 0.5, 0.5]], "relaxed_in": "r²SCAN+U", "starting_structure": "one between the relaxed SrVO3 and SrRuO3, both begun in the structure of SrVO3, which is a measured one from the Crystallography Open Database"}, "ground_state": {"method": "r²SCAN+U", "program": "dft", "energy_above_hull_meV_per_atom": 98}, "notes_on_the_results": {"notes": ["Those differ slightly, which adds to the error of any difference between the runs, and can by itself fail a check.", "By a learned potential, SrVO3 would distort in this structure and gain 10 meV per atom. Its energy and volume leave that out, while the alloy's cell was free to distort, so the mixing energy may be too low, and the departure from Vegard's law may be the distortion's.", "By a learned potential, SrRuO3 would distort in this structure and gain 40 meV per atom. Its energy and volume leave that out, while the alloy's cell was free to distort, so the mixing energy may be too low, and the departure from Vegard's law may be the distortion's.", "Among measured and predicted phases the hull is of Sr3V2O8 (R-3m), Sr2V2O7 (P-1), RuO2 (P4_2/mnm) and Ru, and lies 112 meV per atom below the end members in this structure, from which the mixing energy is taken.", "The mixing energy takes the end members on the cell's own k-points, and would be −13.7 meV per atom with them on their usual meshes. In our tests on small cells of metals, the k-points left errors of up to 4 meV per atom in the mixing energy.", "The cell's spins were started in the ferromagnetic order that was found for SrVO3, but any on Ru as they lie in SrRuO3, with its ions' orbitals filled as in the end members. No other start was tried, so a lower state may exist, and a real alloy's spins may be disordered. The mixing energy is taken from each end member's own lowest state, which for SrRuO3 is ferromagnetic.", "Of its spins, 1 of the 4 on Ru and 1 of the 11 on V ended against the net moment, and 1 of the 4 on Ru and 1 of the 11 on V had turned over.", "The cell comes out as a metal with its U, which suits insulators: a U favours moments, and an order of charges or orbitals that would open a gap can be missed.", "A U can give moments to a compound with one d electron that really has none, as it does the metal SrVO₃, and VO₂, whose ions really pair. An end member here has similarly small moments, so the alloy's values may share that doubt.", "The structure is the supercell's average, in SrVO3's symmetry, and the atoms lie up to 0.26 Å from its sites. A learned potential took the relaxation's first steps, and DFT finished it."]}, "run_times": {"this_property": ["r²SCAN+U single point, 17 runs: from 3 s (5 atoms, 500 k-points, light settings) to 40 s (10 atoms, 810 k-points, spin-polarised) on 4 vCPUs, summing to 2.8 min.", "r²SCAN+U single point, 2 runs (20 atoms, spin-polarised): 10 s (256 k-points, light settings) and 18 s (512 k-points) on 16 vCPUs (AMD EPYC).", "r²SCAN+U search for the lowest filling of the orbitals, 3 runs (spin-polarised, light settings): from 1 s (5 atoms, 54 k-points) to 7.2 min (10 atoms, 32 k-points) on 4 vCPUs (Intel Xeon), summing to 7.5 min.", "r²SCAN+U relaxation, 2 runs (spin-polarised, 5 steps): 9 s (5 atoms, 686 k-points) and 21 s (10 atoms, 384 k-points) on 4 vCPUs (Intel Xeon 6975P-C).", "r²SCAN+U relaxation, 2 runs (spin-polarised): 29 s (10 atoms, 384 k-points, 5 steps) and 33 s (20 atoms, 512 k-points, 6 steps) on 16 vCPUs.", "r²SCAN+U single point, 5 runs (spin-polarised): from 4 s (5 atoms, 500 k-points, light settings) to 33 s (10 atoms, 72 k-points) on 4 vCPUs (Intel Xeon), summing to 92 s.", "r²SCAN+U single point (80 atoms, 5×5×5 k-mesh, spin-polarised): 53 min on 32 vCPUs (Intel Xeon).", "r²SCAN+U relaxation (20 atoms, 196 k-points, spin-polarised, 6 steps): 50 s on 16 vCPUs (AMD EPYC).", "r²SCAN+U relaxation (80 atoms, 48 k-points, spin-polarised, 4 steps): 4.3 h on 32 vCPUs (Intel Xeon).", "r²SCAN+U single point with band energies, 2 runs (5 atoms, 2,048 k-points, spin-polarised): 7 s (bands at 4 k-points) and 15 s (bands at 140 k-points) on 4 vCPUs (Intel Xeon).", "The learned potential PET-MAD, first guess at the structure, which DFT may not use (5 atoms): 11 s on 4 vCPUs (AMD EPYC).", "r²SCAN single point, 11 runs: from 4 s (5 atoms, 500 k-points, light settings) to 10 s (10 atoms, 250 k-points, spin-polarised, light settings) on 4 vCPUs (AMD EPYC), summing to 79 s.", "r²SCAN single point, 3 runs (spin-polarised): from 11 s (10 atoms, 810 k-points) to 20 s (20 atoms, 512 k-points) on 16 vCPUs (AMD EPYC), summing to 43 s.", "r²SCAN relaxation (5 atoms, 686 k-points, spin-polarised, 4 steps): 10 s on 4 vCPUs (AMD EPYC).", "r²SCAN relaxation, 4 runs (spin-polarised): from 9 s (10 atoms, 294 k-points, 5 steps) to 30 s (20 atoms, 512 k-points, 4 steps) on 16 vCPUs (AMD EPYC), summing to 74 s.", "r²SCAN single point with band energies (5 atoms, 2,048 k-points, bands at 140 k-points, spin-polarised): 15 s on 4 vCPUs (AMD EPYC).", "The learned potential PET-OMat, relaxations of the shaken end members, with the choice of their supercell (80 atoms): 39 s on 4 vCPUs (Intel Xeon).", "icet and the learned potential PET-OMat, search for a special quasirandom structure, and its relaxation to start DFT from (80 atoms): 31 s on 4 vCPUs (Intel Xeon).", "r²SCAN+U relaxation, with its SCF unconverged, 4 runs (80 atoms, 48 k-points, spin-polarised): from 58 min to 1.7 h (1 step) on 16 vCPUs (AMD EPYC), summing to 5.5 h.", "r²SCAN+U relaxation, with its SCF unconverged (80 atoms, 48 k-points, spin-polarised, 4 steps): 55 min on 32 vCPUs (AMD EPYC).", "r²SCAN+U relaxation, unconverged, 5 runs (80 atoms, 48 k-points, spin-polarised, 6 steps): 30 min to 6.4 h each on 32 vCPUs, summing to 18 h.", "r²SCAN+U relaxation, unconverged, 2 runs (80 atoms, 48 k-points, spin-polarised, 6 steps): 1.8 to 2.9 h each on 16 vCPUs (AMD EPYC).", "r²SCAN+U single point (5 atoms, 2,000 k-points, spin-polarised): 7 s on 4 vCPUs (AMD EPYC).", "r²SCAN+U single point with band energies, 2 runs (80 atoms, 5×5×5 k-mesh, spin-polarised): 76 min (bands at 29 k-points) and 80 min (bands at 115 k-points) on 32 vCPUs (Intel Xeon).", "Together these used 1018 vCPU-hours.", "Its runs, timed or not, include those on its pure end members."]}}